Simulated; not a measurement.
{"property": "core-level binding energies and their shifts (XPS)", "surface": "α-cristobalite SiO₂(101) with 4.9 single silanols per nm²", "species": "S (sulfur atom), after a reaction on the surface. It has become HOS (with OH from the slab, bonded to the surface's Si). Within the slab 1 Si–O bond opened.", "structure_from": "r²SCAN+rVV10 in our DFT code relaxed it, after a search with a learned potential. That search was for the whole adsorbate and met this product on the way, so other products may lie lower, and the barrier to it wasn't calculated. In that functional it lies at -1.46 eV from the clean slab and the free adsorbate.", "series": ["Core levels of the products of the adsorption of single atoms on α-cristobalite SiO₂(101) with 4.9 single silanols per nm², changing the element", "Core levels of the products of the adsorption of S on hydroxylated crystalline oxides, changing the oxide", "Core levels of the products of the adsorption of S on hydroxylated SiO₂, changing its form and face", "Core levels of the products of the adsorption of S on the metals, nitrides and oxides that meet in selective deposition, changing the surface"], "slab": "The slab was cut from the bulk crystal, with two sheets of tetrahedra. Its lowest layers are held at the bulk's places, and their cut bonds are capped with H. Its top was annealed with the learned potential PET-MAD-S 1.6, and r²SCAN+rVV10 then chose among several forms. Here its cell has 64 O, 32 Si, 16 H and S in all, on 1.63 nm², which makes 0.61 of the added species per nm².", "definition": "A binding energy is the energy that takes one electron out of that atom's core shell, with the other electrons relaxed and the nuclei held, as in the main line of an X-ray photoelectron spectrum (XPS). It counts from the clean face's vacuum level, with the substrate's own lines held where they are on the clean face, as spectra are aligned in practice. A measured spectrum counts from the sample's Fermi level, and so lies several eV lower, so it's the distances between the lines here, the substrate's included, that compare with one. A shift is this line less the other, so that a positive one is a higher binding energy. Its initial-state part is the change in the depth of the shell's Kohn–Sham level without a hole, and its final-state part is the rest, which is negative where the hole is better screened. Satellites, multiplets and vibrations are left out.", "method": "Plane-wave PAW DFT in VASP 6.6.1, in r²SCAN, HSE06 and PBEsol, all on that one structure, with a cutoff of 450 eV, real-space projectors, Gaussian smearing of 0.05 eV, the Γ point, and the Coulomb kernel cut off across the vacuum. The PAW files are O, Si_GW, H and S_GW. Each energy is the difference of two self-consistent total energies, with and without the hole (ΔSCF). The hole is spherical and has no spin, and the rest of the core is frozen. The runs have no spin. The electron leaves the slab. Our own classical correction turns the thin slab, with a hole in every cell, into a thick solid with one hole. It treats the hole as a charge in a layered dielectric (after Komsa and Pasquarello, Phys. Rev. Lett. 110, 095505, 2013), whose permittivity is the slab's own answer to a field in r²SCAN. With a hole the bands' fillings are held, with few or no empty bands, so VASP's warnings of too few bands and of their order are expected. The energy is minimised until a step gains under 3 meV, or for at most 16 steps (twice, if those still gain over 30), in PBEsol from the ground state's orbitals, and then in each other functional from the last one's. That aims at the state which grows out of the ground state, though where the hole pulls an empty level down, electrons can drift into it. Charges are Bader's, from critic2, and count the hole's own. They're only a rough guide to a shift, since a hole makes its atom's basin swell, and the border between two atoms of one element moves easily. So a species' gain of Bader electrons overstates what the hole draws from the slab, most of all where its atom is bonded to the surface. A bond here is a distance within about 0.4 Å of the sum of two covalent radii.", "scale": "The calculation gives only differences, so each functional is made to match one measured line of each element, which no shift depends on: S 2p3/2 at 170.2 eV in H2S gas (as given by Jolly, 1980); Si 2p3/2 at 107.1 eV in SiH4 gas (our estimate from the 107.3 eV that Ozaki et al., 2016 give for Si 2p, which we take for the doublet's centre); O 1s at 539.9 eV in H2O gas (as given by Ozaki et al., 2016).", "known_errors": "Our lab check was on OH, water and small molecules on oxides, half of them on TiO₂. r²SCAN missed 14 measured shifts between two lines of one element in one sample by 0.30 eV on average, or 11% of their mean size (HSE06 by 0.31 eV and PBEsol by 0.29 eV), and by 1.1 at most, and had the right sign in 14 of the 14 of 0.2 eV or more. It missed 4 distances between lines of unlike elements by 0.34 eV on average, or 0.16% (HSE06 by 0.26 eV and PBEsol by 0.53 eV), and by 0.5 at most. That met our own marks. It had no case like this one, with such a species on this sort of substrate, so these values' errors may be larger. On the molecules by which we chose the PAW files, r²SCAN's shifts differed on average from those of all-electron PySCF, whose whole core relaxes, by 0.29 eV for S (6%; 6 molecules; 0.05 eV in the final-state part alone), 0.18 eV for Si (7%; 6 molecules; 0.11 eV in the final-state part alone) and 0.03 eV for O (2%; 8 molecules; 0.05 eV in the final-state part alone). In tests on a few insulators and semiconductors, a line moved by 0.03 eV on average and 0.16 at most with the holes twice as far apart, at the same coverage (21 holes, in PBEsol); by 0.03 eV on average and 0.10 at most with a thicker slab (9 holes, in PBEsol); by 0.01 eV on average and 0.08 at most with a finer k-mesh (15 holes, in PBEsol); by 0.03 eV on average and 0.13 at most with a cutoff of 600 eV and exact projectors (9 holes, in r²SCAN). Between our thin slabs of one compound, the distance of the substrate's own lines from each other varies by up to about 0.4 eV (0.7 in SrTiO₃). No shift of a surface species from a free molecule was checked against measurements, and such a one also has the error of the face's vacuum level. The lines are for this coverage, and include the field of the species in the other cells. In three PBEsol tests outside metals, a quarter of the coverage moved a line by 0.14 to 0.37 eV, or 14 to 27% of the species' change to the vacuum level. A line also depends on its structure: bonds 0.02 Å shorter moved one molecule's Hf 4f by 0.22 eV.", "substrate": {"about": "Its own lines are of a hole on one atom near the clean slab's middle, which is only 4 Å under its outermost atoms, moved by their initial-state shifts to the mean of that element's atoms there.", "binding_energy_eV": {"Si 2p3/2": {"r²SCAN": 108.64, "HSE06": 108.69, "PBEsol": 108.4}, "O 1s": {"r²SCAN": 537.97, "HSE06": 537.95, "PBEsol": 537.94}}, "electronic_permittivity_in_the_slab's_middle_in_r²SCAN": 2.2, "change_of_the_vacuum_level_from_the_clean_face's_in_r²SCAN_eV": 0.1}, "lines": [{"line": "S 2p3/2", "atom": "S1", "which_is": "S, bonded to O and Si of the surface", "atoms_like_it_with_itself": 1, "bond_lengths_ang": {"surface O": [1.69], "surface Si": [2.13]}, "height_over_the_clean_face's_outermost_heavy_atom_ang": 0.6, "binding_energy_eV": {"r²SCAN": 169.55, "HSE06": 169.64, "PBEsol": 169.54}, "shifts": [{"from": "free H2S's S bonded to 2 H", "eV": {"r²SCAN": -0.65, "HSE06": -0.56, "PBEsol": -0.66}, "initial-state_part_in_r²SCAN_eV": 0.94, "final-state_part_in_r²SCAN_eV": -1.59}], "in_r²SCAN": {"bader_charge_without_and_with_the_hole_e": [-0.17, 0.16], "species'_gain_of_bader_electrons_with_the_hole": 0.68, "correction_for_the_hole's_images_already_included_eV": 2.05}}, {"line": "Si 2p3/2", "atom": "Si2", "which_is": "surface Si bonded to 3 O, and to S of the species", "atoms_like_it_with_itself": 1, "bond_lengths_ang": {"O": [1.61, 1.62, 1.63], "species S": [2.13]}, "height_over_the_clean_face's_outermost_heavy_atom_ang": -1.4, "binding_energy_eV": {"r²SCAN": 108.27, "HSE06": 108.36, "PBEsol": 108.06}, "shifts": [{"from": "the substrate's own line", "eV": {"r²SCAN": -0.37, "HSE06": -0.33, "PBEsol": -0.34}, "initial-state_part_in_r²SCAN_eV": -0.01, "final-state_part_in_r²SCAN_eV": -0.36}], "in_r²SCAN": {"bader_charge_without_and_with_the_hole_e": [3.1, 2.85], "correction_for_the_hole's_images_already_included_eV": 1.96}}, {"line": "O 1s", "atom": "O3", "which_is": "surface O bonded to H, and to S of the species", "atoms_like_it_with_itself": 1, "bond_lengths_ang": {"H": [0.98], "species S": [1.69]}, "hydrogen_bonds": ["accepted from O, 1.80 Å from the H", "donated to O, 1.81 Å from the H"], "height_over_the_clean_face's_outermost_heavy_atom_ang": 0.5, "binding_energy_eV": {"r²SCAN": 538.66, "HSE06": 538.63, "PBEsol": 538.64}, "shifts": [{"from": "the substrate's own line", "eV": {"r²SCAN": 0.69, "HSE06": 0.68, "PBEsol": 0.7}, "initial-state_part_in_r²SCAN_eV": 0.82, "final-state_part_in_r²SCAN_eV": -0.13}], "in_r²SCAN": {"bader_charge_without_and_with_the_hole_e": [-1.22, -0.76], "correction_for_the_hole's_images_already_included_eV": 2.06}}], "agreement_of_the_functionals": {"shifts_whose_sign_they_agree_on": 3, "shifts_whose_sign_they_disagree_on": 0, "their_mean_span": "0.05 eV, or 9% of the shifts' mean size"}, "clean_face's_top_atoms'_binding_energies_in_r²SCAN_eV": ["O bonded to H and Si, 0.3 Å deep: 538.52", "Si bonded to 4 O, 1.4 Å deep: 108.74", "O bonded to 2 Si, 1.3 Å deep: 538.13", "Si bonded to 4 O, 1.8 Å deep: 108.64", "O bonded to 2 Si, 1.9 Å deep: 538.04", "Si bonded to 4 O, 2.3 Å deep: 108.73", "O bonded to 2 Si, 2.9 Å deep: 537.98", "Si bonded to 4 O, 2.9 Å deep: 108.63"], "structure": {"about": "In Å, with z along the outward normal. The atoms with lines are numbered, and the rest of the species and the slab's nearest atoms follow.", "cell_ang": [[12.857, 0.0, 0.0], [-2.052, 12.692, 0.0], [0.0, 0.0, 19.0]], "atoms": ["S1 0.00 0.00 0.00", "Si2 0.01 0.77 -1.98", "O3 -1.28 -1.09 -0.11", "H -0.90 -1.95 -0.38", "O 1.24 1.81 -1.95", "O -1.38 1.52 -2.34", "O 0.17 -0.40 -3.11", "H -2.94 -0.50 -0.47", "O -3.75 -0.23 -0.95", "O 0.02 -3.42 -0.91", "Si 1.19 -1.60 -3.49", "Si -2.53 1.52 -3.49", "Si 2.31 2.55 -2.91", "O -3.04 -2.30 -2.47", "H 0.93 -3.32 -0.58", "O 2.37 -1.57 -2.39", "O 1.81 2.31 -4.43", "Si -3.89 -0.92 -2.40"]}, "run_times": ["the ground state of a slab in VASP, in PBEsol and then r²SCAN and then HSE06, with its answer to a field (113 atoms): 1,146 s on 16 vCPUs (AMD EPYC).", "a core hole of a slab in VASP, in PBEsol and then r²SCAN and then HSE06, 3 runs (113 atoms): 739 to 1,197 s each on 16 vCPUs (AMD EPYC, Intel Xeon)."]}